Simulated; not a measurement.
{"formula": "AgPt(SO4)2", "space_group": "C2/m", "property": "lattice thermal conductivity", "of": {"temperature_K": 300}, "method": {"name": "the phonons' Boltzmann equation with three-phonon, four-phonon and isotope scattering but none by spins, and wave-like tunnelling between branches, on forces from r²SCAN", "program": "The DFT code, phono3py 4.13 and FourPhonon 1.3, with our own scripts for the force constants", "known_error": "In our tests near 300 K, some in PBEsol, crystals that were too anharmonic for this method or had imaginary modes came out at 0.3 to 4 times the measured value."}, "notes": ["The crystal is taken as perfectly ordered, and any mixing of its elements on one kind of site, as in a solid solution, would usually lower the conductivity, and greatly if their masses differ widely.", "The forces are those of the antiferromagnetic state that was calculated, at 0 K. Heat that the spins carry is left out, and so is their scattering of phonons. That scattering would lower the lattice's part, above all where the spins are disordered. In our test at 300 K, MnF₂, MnO and MnTe, and NiO and Fe₂O₃ with a U, came out at 0.7 to 1.4 times their measured conductivities, but Cr₂O₃ at 3.4 times.", "An element's sites are numbered in the order in which the structure lists them.", "Wavevectors q are in the reciprocal axes of the conventional cell.", "The values leave out spin–orbit coupling.", "The remaining notes are on the crystal's structure and ground state.", "The magnetic orders were compared without spin–orbit coupling, which is strong on Pt, and can change which is lowest.", "r²SCAN can choose the wrong magnetic order, or give one to a crystal that really has none."], "caution": "Some of these results are doubtful; see the notes after them.", "values": {"conductivity_W_per_m_K": null}, "structure": {"cell": {"a": 8.401, "b": 5.118, "c": 7.344, "beta": 92.7}, "sites": [["Ag", "2a", 0, 0, 0], ["Pt", "2c", 0, 0, 0.5], ["S", "4i", 0.3643, 0, 0.2839], ["O", "4i", 0.2816, 0, 0.1075], ["O", "4i", 0.2702, 0, 0.4447], ["O", "8j", 0.0253, 0.2611, 0.7091]], "relaxed_in": "r²SCAN", "starting_structure": "a calculated one, made by putting other elements into a structure from the Materials Project or the Crystallography Open Database and relaxing it with the learned potential PET-OMat"}, "ground_state": {"method": "r²SCAN", "program": "dft", "energy_above_hull_meV_per_atom": 22, "magnetic_order": "antiferromagnetic"}, "notes_on_the_results": {"notes": ["Those differ slightly, which adds to the error of any difference between the runs, and can by itself fail a check.", "The conductivity isn't settled, since the calculation gives its phonons a mean width of 10.9% of their frequencies, which is too wide for the method, whose limit is 8%. That width may be the method's error, since the crystal has stiff bonds, with phonons up to 1291 cm⁻¹, and where such bonds swing, as in a molecular ion, this method can overstate four-phonon scattering. Without four-phonon scattering, whose calculated rates are unsure once they are so high, the mean width would be 4.8%. The fitted force constants give no imaginary phonon.", "The solution itself came to 0.91 W/(m K), as a mean over directions. That and the figures below may be far off, and count as no values. In our tests, crystals that were too anharmonic mostly came out at 0.4 to 0.9 times their measured conductivities, but CuI at 4 times. The force constants were fitted to the forces in 58 randomly displaced supercells, with Born charges found by perturbation theory with PBEsol+U, on the crystal as relaxed in that, with a U of 2.5 eV on Pt.", "By direction, the solution came to 0.65 W/(m K) along a, 1.53 along b and 0.52 along c, and its principal values are 0.42, 0.77 and 1.53. The lowest lies 33° from c.", "The heat capacity is 2.13 MJ/(m³ K). In displacements as large as classical thermal motion's, the cubic forces are 14% of the harmonic ones. The strongest bonds set that figure, which says little of a loosely held atom. Over all the modes, most of which carry little heat, the phonons' widths are on average 10.9% of their frequencies, and would be 4.8% without four-phonon scattering. Four-phonon collisions make 36% of the scattering of those that carry the heat.", "Half of the heat is carried by phonons below 76 cm⁻¹, and nine tenths below 297, in a spectrum that reaches 1291 and whose widest gap runs from 687 to 846. Half is carried by free paths of over 1.3 nm, in modes that hold 5.2% of the heat capacity. Half is carried by phonons that are faster than 1.9 km/s, and half by those that live longer than 0.68 ps. These medians follow whichever modes still carry the heat, so more scattering can raise them. Those figures are of the mean over directions. In the worst one, half of the heat is carried by modes that hold 1.4% of the heat capacity, and the carriers' velocities have a median component that way of 0.97 km/s, and their lifetimes a median of 0.93 ps. In the best, those are 4.4%, 1.8 km/s and 0.53 ps.", "By frequency, in steps of 100 cm⁻¹ from zero, the shares of the heat are 59, 19, 12, 3, 0 and 3%, with 4% above 600. By branch, counted from the lowest at each wavevector, the first 6 carry 12, 18, 13, 7, 6 and 5%, and the other 30 together 39%.", "These are the 8 modes with the largest shares of the heat on this mesh of 630 wavevectors, each with its number of equivalent wavevectors, its frequency, speed and lifetime, and their joint share: branch 3 at q = (1/5, 0, 0), ×2, 29 cm⁻¹, 3.6 km/s, 15 ps, 6.4%; branch 2 at q = (0, 1/9, 1/7), ×4, 24 cm⁻¹, 2.4 km/s, 11 ps, 2.8%; branch 2 at q = (0, 1/9, 0), ×2, 19 cm⁻¹, 3.0 km/s, 9.5 ps, 2.4%; branch 2 at q = (1/5, 1/9, −1/7), ×4, 27 cm⁻¹, 2.3 km/s, 6.9 ps, 1.6%; branch 2 at q = (1/5, 1/9, 0), ×4, 27 cm⁻¹, 2.5 km/s, 4.4 ps, 1.3%; branch 3 at q = (1/5, 1/9, 0), ×4, 41 cm⁻¹, 2.9 km/s, 2.8 ps, 1.1%; branch 3 at q = (0, 1/9, 0), ×2, 38 cm⁻¹, 4.1 km/s, 2.4 ps, 1.1%; branch 2 at q = (1/5, 0, 0), ×2, 13 cm⁻¹, 1.6 km/s, 11 ps, 1.0%. The modes nearest Γ also stand for the longer waves that the mesh misses, so their shares, and those of the lowest frequencies, depend on the mesh. The four-phonon rates are sampled at random, so the lifetime and share of a mode that is scattered mostly that way can be far off.", "It would be 72% higher without four-phonon scattering, the same with one isotope of each element, and 2% lower by relaxation times, which treat every collision as resisting the flow. Tunnelling between modes gives 36% of it, or 0.33 W/(m K), which is left out of the shares of the heat above. Our own correction for the longest sound waves, which phono3py's mesh samples poorly, gives 6% of the conductivity. In grains of 100 nm, whose walls scatter every phonon, it is 0.87 W/(m K), or 96% as much. That includes 0.33 W/(m K) of tunnelling, which was calculated again with the walls' scattering added to the modes' widths. Of the heat in those grains, tunnelling aside, half is carried below 81 cm⁻¹ and nine tenths below 305, and the lowest three branches carry 39%. With tunnelling, the conductivity within such a grain is 0.59 W/(m K) along a, 1.48 along b and 0.51 along c. Tunnelling isn't calculated again for the mean values without four-phonon scattering and with one isotope of each element, but is held at 0.33 W/(m K).", "By the fitted force constants, the lowest optical mode at Γ is 48 cm⁻¹, moving the atoms mostly along b, with 77% of its kinetic energy on Ag and 12% on Pt; and the lowest mode of the waves that double the cell, at q = (0, 0, 1/2), is 18 cm⁻¹, with 62% of its kinetic energy on Ag and 38% on O (29% on O3). Under 40 cm⁻¹ the fit can be off by tens of cm⁻¹, and can hide a weak instability. A mode can be low because its atoms are heavy, so these shares needn't show which atom is held most loosely.", "At 300 K its phonons are strongly damped. Heat then also shifts their frequencies, which is left out, and can change the value by a third or more. The widths and the four-phonon share may be too high, and the conductivity too low, since the crystal has stiff bonds, with phonons up to 1291 cm⁻¹, and where such bonds swing, as in a molecular ion, this method can overstate four-phonon scattering.", "Its harmonic spectrum, by frozen waves, leaves it unsettled whether any mode is imaginary.", "The remaining notes are on the crystal's structure and ground state.", "Without a U, the gap in r²SCAN of a compound with moments on an open d shell can be several times too narrow."]}, "run_times": {"this_property": ["Drawing of randomly displaced supercells: 2 s on 4 vCPUs (AMD EPYC).", "r²SCAN single point, 58 runs (spin-polarised): from 17 s (96 atoms, 4 k-points) to 1.8 min (120 atoms, 2×2×2 k-mesh) on 16 vCPUs (AMD EPYC), summing to 39 min.", "r²SCAN single point, 4 runs (spin-polarised): from 2.2 min to 2.8 min (both of those: 120 atoms, 4 k-points) on 16 vCPUs (AMD EPYC), summing to 9.8 min.", "PBEsol+U single point, 4 runs (24 atoms, spin-polarised): from 13 s (24 k-points, light settings) to 21 s (36 k-points) on 4 vCPUs (AMD EPYC), summing to 69 s.", "PBEsol+U single point, 2 runs (24 atoms, spin-polarised): 15 s (120 k-points) and 24 s (192 k-points) on 16 vCPUs (AMD EPYC).", "PBEsol+U search for the lowest filling of the orbitals, 2 runs (24 atoms, 9 k-points, spin-polarised, light settings): 6 s each on 4 vCPUs (AMD EPYC).", "PBEsol+U relaxation, 2 runs (24 atoms, spin-polarised): 13 s (60 k-points, 2 steps) and 21 s (36 k-points, 9 steps) on 16 vCPUs (AMD EPYC).", "PBEsol+U single point with band energies, 3 runs (24 atoms, 120 k-points, spin-polarised): from 18 s (bands at 26 k-points) to 34 s (bands at 114 k-points) on 16 vCPUs (AMD EPYC), summing to 72 s.", "PBEsol+U DFPT permittivity and Born charges with their ground state (24 atoms, 72 k-points, further k-points of its own for the field's response, spin-polarised): 2.0 min on 16 vCPUs (AMD EPYC).", "phono3py and FourPhonon, phonon Boltzmann transport with three-phonon scattering and randomly sampled four-phonon processes, after a fit of force constants to given forces (12 atoms, 630 three-phonon q-points): 5.4 min on 16 vCPUs (AMD EPYC).", "Together these used 16 vCPU-hours."]}}